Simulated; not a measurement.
{"formula": "TeO2", "space_group": "Fdd2", "property": "vacancy", "of": {"defect": "O vacancy", "charge": 0}, "method": {"name": "r²SCAN supercell, relaxed in a fixed cell", "program": "our DFT code", "known_error": "In 25 pure metals the vacancy's energy was 0.3 eV from the measured one on average and up to 1.1 eV off, and O's in twelve oxides 0.8 eV and up to 1.9; no alloy or metallic compound was checked, and of magnetic compounds only two oxides, whose O vacancies were 0.3 and 0.9 eV too high."}, "notes": ["It is in a supercell of 72 atoms that repeats every 10.4 Å.", "In the compound the chemical potential of O is at most its element's, and wherever it is lower, the vacancy costs less by as much.", "Only the neutral defect was calculated, though in a crystal with a gap a charged one may cost less.", "The values leave out spin–orbit coupling.", "The remaining notes are on the crystal's structure and ground state.", "The gap in r²SCAN is typically 20 to 30% too narrow, by our tests."], "values": {"formation_energy_with_its_atom_put_in_its_element_eV": 2.69, "the_same_with_no_atom_moved_eV": 3.05, "element_as": "O₂ molecules", "change_of_net_moment_muB": 0.0}, "structure": {"cell": {"a": 8.207, "b": 10.389, "c": 4.496}, "sites": [["Te", "8a", 0, 0, 0], ["O", "16b", 0.1015, 0.1879, 0.9641]], "relaxed_in": "r²SCAN", "starting_structure": "a calculated one from the Alexandria database"}, "ground_state": {"method": "r²SCAN", "program": "our DFT code", "energy_above_hull_meV_per_atom": 15, "magnetic_order": "none"}, "repeats": [{"of": "a vacancy", "report": ["Vacancy of O, by VASP in r²SCAN, with the atoms where our DFT code left them: 2.73 eV, against O₂ molecules. VASP was run without spin, since the first relaxation ended with no moment, so it doesn't check the moment.", "It ran on the relaxation's k-points, where it gave 2.73 eV, and takes the first calculation's correction for finer ones. Its own bands weren't checked for crowding by electrons or holes.", "The repeat keeps the first calculation's atoms and supercell, so it doesn't show whether a lower form was missed, or test the supercell's size."]}], "notes_on_the_results": {"notes": ["Relaxing moves the nearest atoms: 2 Te by between 0.24 Å inwards and 0.11 Å outwards.", "The crystal's gap in r²SCAN is 3.56 eV, and the vacancy leaves 2.0 electrons in it, about 1.2 eV above the valence band.", "A learned potential (PET-OMat) gave DFT its first guess, and found no other low minimum by pushing the atoms around this vacancy.", "The remaining notes are on the crystal's structure and ground state.", "The crystal lies 15 meV per atom above another structure of this formula, a measured one (COD 1520934) in space group P2_12_12_1.", "Another structure of this formula, a measured one (COD 1530871) in space group P4_32_12, lies 14 meV per atom below the crystal."]}, "run_times": {"this_property": ["The learned potential PET-OMat, relaxations of a supercell with a vacancy (71 atoms, 1 defect position): 1.8 min on 16 vCPUs (AMD EPYC).", "Our DFT code, r²SCAN relaxation in a fixed cell, 2 runs (8 k-points): 57 s (71 atoms, 7 steps) and 97 s (72 atoms, 6 steps) on 16 vCPUs (Intel Xeon).", "Our DFT code, r²SCAN single point, 4 runs (71 atoms): from 21 s (8 k-points) to 1.9 min (8 k-points, spin-polarised) on 16 vCPUs (Intel Xeon), summing to 4.5 min.", "Our DFT code, r²SCAN single point, 2 runs (6 atoms): 8 s (192 k-points) and 9 s (96 k-points) on 4 vCPUs (Intel Xeon).", "Together these used 2.4 vCPU-hours.", "Its runs, timed or not, include those on the perfect crystal, but not any shared ones behind its element's energy."]}}